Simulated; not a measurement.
{"formula": "AlSnSe", "space_group": "R-3m", "property": "band gap", "method": {"name": "HSE06, without phonons or spin–orbit coupling, but for the values that name the coupling", "program": "dft", "known_error": "In our tests HSE06 closed several narrow gaps, of up to 0.3 eV, and an optical one of 0.75 eV. A zero can also be false where the real crystal has a lower symmetry."}, "notes": ["The calculation keeps the crystal's symmetry, so it could miss a gap that needs orbitals or charges to order, or atoms to pair."], "caution": "The crystal's structure or ground state is in some doubt; see the notes after the results.", "values": {"band_gap_eV": 0.0, "band_gap_with_spin_orbit_eV": 0.0}, "structure": {"cell": {"a": 4.075, "c": 35.16}, "sites": [["Al", "6c", 0, 0, 0.2602], ["Sn", "6c", 0, 0, 0.1855], ["Se", "6c", 0, 0, 0.3795]], "relaxed_in": "r²SCAN+rVV10", "starting_structure": "a guess, made by putting other elements into a structure that a learned potential had relaxed, and scaling its cell"}, "ground_state": {"method": "r²SCAN+rVV10", "program": "dft", "energy_above_hull_meV_per_atom": 169, "band_gap_eV": 0.0, "band_gap_with_spin_orbit_eV": 0.0, "magnetic_order": "none"}, "notes_on_the_results": {"notes": ["The valence and conduction bands overlap, by at least 0.35 eV.", "When HSE06 is made self-consistent with spin–orbit coupling, any gap is still under 0.05 eV.", "The remaining notes are on the crystal's structure and ground state.", "The crystal's relaxation moved far from the starting structure."]}, "run_times": {"this_property": ["HSE06 single point with band energies (6 atoms, 100 k-points, bands at 11 k-points): 98 s on 16 vCPUs (AMD EPYC).", "HSE06+SOC single point with band energies, 2 runs (6 atoms, 100 k-points): 2.5 min (bands at 11 k-points) and 2.9 min (bands at 2 k-points) on 16 vCPUs (AMD EPYC).", "Together these used 1.9 vCPU-hours."]}}